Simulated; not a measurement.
{"formula": "BaSb2B2O7", "space_group": "R32", "property": "point defect", "of": {"defect": "La on Ba's site"}, "method": {"name": "r²SCAN supercell at one k-point, searched from several starting structures in PBEsol, relaxed in VASP, given its energies by single points in our DFT code, corrected for its size, and set against HSE06's band edges", "program": "VASP 6.6.1 for the supercells' structures, with our DFT code for their energies, our DFT code for the band edges and the permittivity, and pydefect 0.10.1 for the correction", "known_error": "Twenty donors' levels were 0.15 eV from measured ones on average, but the seven deeper than 0.1 eV were 0.4 off and the worst 1.4; formation energies were 0.5 eV off for Schottky and Frenkel pairs, nearly all in halides, and a like calculation of neutral oxygen vacancies was 0.8 eV off. All those tests but the oxygen vacancies' had VASP's energies for the supercells, and not our DFT code's. The cells weren't relaxed again in our DFT code, which would usually change the energies only slightly."}, "notes": ["Charges from +1 to −1 were calculated, in a supercell of 72 atoms whose images lie 10.2 Å apart. There, at one mean-value k-point, away from Γ, VASP relaxed ten defect structures with PBEsol, and then, with r²SCAN, the best at each charge that the defect held. A relaxation stops, often at its first step in the second functional, once it is predicted to gain under 4 meV more in the first or 8 meV in the second, and that gain is counted. One that runs out of steps may have up to 50 meV left. The size correction (after Kumagai and Oba) uses a static permittivity of 12.1 to 14.1 by axis.", "The remaining notes are on the crystal's structure and ground state.", "The gap in r²SCAN is typically 20 to 30% too narrow, by our tests."], "caution": "Some of these results are doubtful; see the notes after them.", "structure": {"cell": {"a": 5.102, "c": 22.035}, "sites": [["Ba", "3a", 0, 0, 0], ["Sb", "6c", 0, 0, 0.209], ["B", "6c", 0, 0, 0.4337], ["O", "3b", 0, 0, 0.5], ["O", "18f", 0.0282, 0.5672, 0.0749]], "relaxed_in": "r²SCAN", "starting_structure": "a calculated one, made by putting other elements into a structure from the Materials Project or the Crystallography Open Database and relaxing it with the learned potential PET-OMat"}, "values": {"host_band_gap_eV": 3.59, "stable_charges": [1, 0], "further_charges_may_be_stable": true, "transition_levels": [{"charges": "+1/0", "above_valence_band_eV": null, "below_conduction_band_eV": null}], "formation_energy_with_fermi_level_at_valence_band_top_eV": {"+1": -0.84, "0": null}, "formation_energy_with_fermi_level_in_mid_gap_eV": 0.95, "growth_for_these_energies": {"favours_the_defect": "most", "chemical_potentials_from_elements_at_0_K_eV": {"La": -6.53, "Ba": -4.66}, "in_equilibrium_with": ["the phases into which the crystal would decompose, in its place", "elemental Sb", "solid Sb₂O₃ from the Materials Project", "solid BaSbO(BO₃) (structure by analogy)", "solid LaBO₃ from the Materials Project"]}, "unpaired_electrons": {"+1": 0, "0": 1}}, "ground_state": {"method": "r²SCAN", "program": "our DFT code", "energy_above_hull_meV_per_atom": 8, "magnetic_order": "none"}, "notes_on_the_results": {"notes": ["Aligned by the mean electrostatic potential, HSE06's valence-band top lies 0.48 eV below r²SCAN's, and its conduction-band bottom 0.18 eV above r²SCAN's, whose gap is 2.93 eV with the supercell's settings. These values leave out spin–orbit coupling, which hardly changes the ground state's gap. Unless it is said below, a deep level stays put while those edges move, so its depth changes by that edge's shift.", "The formation energies and levels are from single points in our DFT code with r²SCAN, at the same k-point, on the structures that VASP relaxed: the perfect cell's and the defect's at a charge of +1, and also as the trapped electron distorts it. The elements' energies are our DFT code's too, as the chemical potentials are. The structures, the spins, the orbitals that decide which states count and the relaxation that follows a capture are VASP's. So are r²SCAN's own gap and band edges above.", "It isn't known whether the defect can turn negative.", "At a charge of +1, it has 12 O at 2.60 to 3.36 Å, where Ba had 12 O at 2.82 to 3.27 Å. At a charge of 0 the defect has the localised electron. 100% of its orbital is on one La. The La's 12 bonds to O, of 2.60 to 3.36 Å, change by between −0.09 and +0.21 Å.", "These energies put the crystal 8 meV per atom above its competing phases of other formulas, which is within the functional's error, so it is taken as level with them, which narrows the chemical potentials' range or fixes them.", "The following capture's numbers are only for information, and aren't settled, since the energy of one of its two charges isn't. At a charge of 0 the defect can capture a hole from the valence-band top, which frees 2.79 eV. The atoms then move, by 3.8 amu^½ Å in mass-weighted distance, and give 0.86 eV to phonons, so the emission peaks at 1.93 eV. Of that relaxation, 0.35 eV is the correction for the cell's size, mostly for the ions' polarisation beyond it. The motion and its forces are only those within the cell. By the forces that set off that motion, the phonons' mean energy is 64 meV, and so the Huang–Rhys factor is 13. That makes the band 0.55 eV wide at half its height in the cold, and 0.60 eV at 300 K. The two states' parabolas cross 1.1 eV up, which is the classical barrier to capture without light. Any error in HSE06's gap passes into these energies.", "Where La has a partly filled d or f shell, its levels are less sure, since r²SCAN misplaces such a shell. At a charge of −1 the extra electrons spread widely from each of the search's usual starting structures that settled in PBEsol, whose conduction band lies too low. So four distorted starting structures were relaxed again at a k-point where that band lies 0.32 eV higher. None gave a settled structure with those electrons localised in the gap. A DX centre isn't ruled out.", "At a charge of 0 the electron settles on La, whose empty 4f levels r²SCAN puts too low, so that charge's energy and levels aren't settled.", "These numbers aren't settled, and are only for information. With the Fermi level at the valence-band top, the formation energy came out at 1.95 eV at a charge of 0. A localised carrier's energy is from an orbital of the distorted cell without it, and moves with its band edge from r²SCAN to HSE06. Counted from the valence-band top, the runs put the level (+1/0) at 2.79 eV.", "O₂ is taken as no richer than at 1000 K and 1 bar, and all else is at 0 K. With the Fermi level less than 0.84 eV above the valence-band top its energy is below zero, so it would form until it had pushed the Fermi level back.", "Only the nearest neighbours are listed, so longer bonds may be left out. HSE06 often makes so wide a gap too narrow, by a few tenths of an eV or, in the widest, by over 2 eV, so levels may lie further from one edge or both than is given, and one just inside the true gap may be missed. The edges' error also passes into the formation energies of charged states, and of those with a shallow or localised carrier.", "Since r²SCAN puts La's 4f levels too low, the charge of 0 may not be stable at all."]}, "run_times": {"this_property": ["Our DFT code, r²SCAN single point (12 atoms, 64 k-points): 6 s on 4 vCPUs (AMD EPYC).", "Our DFT code, HSE06 single point with band energies (12 atoms, 64 k-points, bands at 4 k-points): 79 s on 16 vCPUs (Intel Xeon).", "Our DFT code, r²SCAN single point with band energies (12 atoms, 108 k-points, bands at 4 k-points): 10 s on 4 vCPUs (Intel Xeon).", "Our DFT code, r²SCAN DFPT Γ-point phonons, permittivity and Born charges with their ground state (12 atoms, 64 k-points, further k-points of its own for the field's response): 96 s on 4 vCPUs (Intel Xeon Platinum 8175M).", "Our DFT code, r²SCAN DFPT Γ-point phonons with their ground state (12 atoms, 196 k-points): 26 s on 16 vCPUs (Intel Xeon).", "pydefect, finite-size charge corrections, 13 runs: 2 to 3 s each on 4 vCPUs, summing to 29 s.", "Our DFT code, r²SCAN single point, 3 runs (72 atoms, 1 k-point): from 21 s to 50 s (both of those: charged cell) on 4 vCPUs (Intel Xeon), summing to 98 s.", "Our DFT code, r²SCAN single point with band energies (12 atoms, 108 k-points, bands at 16 k-points): 28 s on 4 vCPUs (Intel Xeon).", "Its runs, timed or not, include those on the perfect crystal, and any on an element, but not those behind its hull of competing phases."]}}